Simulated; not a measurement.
{"formula": "V4AlSn", "space_group": "Cmmm", "property": "magnetic ordering temperature, exchange couplings and magnons", "method": {"name": "r²SCAN linear response, with a classical Monte Carlo", "program": "The DFT code and UppASD 6.0.2"}, "notes": ["The spins are turned slightly, with all the electrons free to relax, and the energy is mapped on E = −Σ J e·e over pairs of unit vectors, so a positive J favours parallel spins.", "The model leaves out anisotropy, which can hold a collinear order against a small gain.", "The Curie–Weiss temperature is much rougher than an ordering temperature, and can have the wrong sign where couplings compete.", "A coupling's neighbours are the number of such pairs that an atom of its first site has, on average.", "An element's sites are numbered as they come in the structure.", "The values leave out spin–orbit coupling.", "The remaining notes are on the crystal's structure and ground state.", "r²SCAN can give a metal moments that are too large, or that the real one lacks, and can choose the wrong order."], "caution": "Some of these results are doubtful; see the notes after them.", "values": {"neel_temperature_K": null, "mean_field_temperature_K": null, "curie_weiss_temperature_K": -897, "model_keeps_the_order": false, "magnon_bandwidth_meV": null, "mean_spins_with_what_they_induce_μB": {"V1": 1.56, "V2": 1.44}, "chief_couplings": [{"pair": "V1–V1", "distance_Å": 2.56, "neighbours": 2, "spins": "opposed", "J_meV": -80.2}, {"pair": "V1–V1", "distance_Å": 3.25, "neighbours": 1, "spins": "opposed", "J_meV": -26.2}, {"pair": "V1–V1", "distance_Å": 5.6, "neighbours": 2, "spins": "opposed", "J_meV": -8.1}, {"pair": "V1–V2", "distance_Å": 2.58, "neighbours": 2, "spins": "opposed", "J_meV": -63.2}, {"pair": "V1–V2", "distance_Å": 3.23, "neighbours": 4, "spins": "parallel", "J_meV": 3.8}, {"pair": "V1–V2", "distance_Å": 4.54, "neighbours": 4, "spins": "opposed", "J_meV": 6.0}, {"pair": "V2–V2", "distance_Å": 2.62, "neighbours": 2, "spins": "opposed", "J_meV": -51.7}, {"pair": "V2–V2", "distance_Å": 3.14, "neighbours": 1, "spins": "opposed", "J_meV": -32.5}]}, "structure": {"cell": {"a": 4.575, "b": 8.813, "c": 4.556}, "sites": [["V", "4i", 0, 0.3157, 0], ["V", "4j", 0, 0.178, 0.5], ["Al", "2a", 0, 0, 0], ["Sn", "2c", 0.5, 0, 0.5]], "relaxed_in": "r²SCAN", "starting_structure": "a calculated one from the Alexandria database"}, "ground_state": {"method": "r²SCAN", "program": "dft", "energy_above_hull_meV_per_atom": null, "magnetic_order": "antiferromagnetic"}, "notes_on_the_results": {"notes": ["The state that began with all its spins parallel has lost its moments, and lies 31 meV per spin above this order in r²SCAN, which is far less than parallel spins do in the model. So its spins don't follow the model, and none of these values can be relied on.", "In this calculation it is a metal.", "All of one atom's couplings add up to: V1 +291, V2 +250 meV. In such a sum each counts as positive where it favours this order. The model fades them out between 12 and 24 Å, and each sum is of the faded ones, though the chief couplings are given whole. In the model, parallel spins lie 250 meV per spin above this order, with the structure held.", "Cooled in UppASD, the model ends in a spiral or canted state, 3.5 meV per spin below this order. That gain is 2.5% of the cooled state's energy. In that state the V1–V2 pairs at 2.58 Å that are opposed in this order have a mean cosine of −0.62, and the V2–V2 pairs at 6.46 Å that are parallel in this order have a mean cosine of −0.22.", "In a classical Monte Carlo (UppASD) the cooled state orders at 591 K, against 1090 K in mean field. Since that state isn't the collinear order that was calculated, neither of its temperatures is given as a value. Couplings from small turns may not hold so far from the calculated order, so they suggest only that turning some spins would lower it.", "The response is on a k-mesh of 972 points, with a smearing of 0.1 eV.", "A metal's distant couplings converge slowly. In our test on 142 metals of up to 16 atoms, by the force theorem, a k-mesh 1.5 times as fine, with the couplings faded out by 36 Å, changed the mean-field temperature by a median 1%. It changed those stiffnesses and magnon speeds that we would give as values by a median 3%, and one in ten by over 14%, and it reversed the order's stability against small turns in 9 of the metals.", "The remaining notes are on the crystal's structure and ground state.", "The energy above the hull isn't given, since it didn't pass our checks."]}, "run_times": {"this_property": ["r²SCAN single point (6 atoms, 144 k-points, spin-polarised, light settings): 12 s on 4 vCPUs (AMD EPYC).", "r²SCAN single point with exchange couplings (6 atoms, 972 k-points, spin-polarised): 16 min on 8 vCPUs (Intel Xeon).", "UppASD, classical Heisenberg Monte Carlo temperature scan with the model's ground state (4 spins and 5,064 couplings per cell, supercells of some thousands of spins): 13 min on 4 vCPUs (Intel Xeon).", "Together these used 3.0 vCPU-hours."]}}